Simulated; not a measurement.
{"formula": "Ba5Te4I", "space_group": "Immm", "property": "plasma frequency and Fermi velocity", "method": {"name": "r²SCAN+rVV10", "program": "The DFT code and BoltzTraP2 26.3.1", "known_error": "In our tests on 28 metals, its plasma frequencies missed the measured ones by 13% in the median and were mostly too high, most of all in the magnets Fe and FeSn, at 1.7 and 2.6 times the measured."}, "notes": ["BoltzTraP2 interpolated the bands from 93 irreducible k-points. The sums over the Fermi surface are at 300 K, without spin–orbit coupling. The plasma frequency is Drude's, unscreened. All electrons are taken to have one mean free path λ, which isn't calculated. Correlations that make electrons heavier are left out."], "caution": "The crystal's structure or ground state is in some doubt; see the notes after the results.", "structure": {"cell": {"a": 4.949, "b": 6.985, "c": 24.726}, "sites": [["Ba", "2a", 0, 0, 0], ["Ba", "4i", 0, 0, 0.1991], ["Ba", "4i", 0, 0, 0.3937], ["Te", "4j", 0.5, 0, 0.0981], ["Te", "4j", 0.5, 0, 0.2993], ["I", "2d", 0.5, 0, 0.5]], "relaxed_in": "r²SCAN+rVV10", "starting_structure": "a calculated one from the Alexandria database"}, "values": {"plasma_frequency_eV": 2.37, "rms_fermi_velocity_1e5_m_per_s": 5.75, "resistivity_times_mean_free_path_1e-16_ohm_m2": 51.6, "lowest_plasma_frequency_eV": 2.17, "highest_plasma_frequency_eV": 2.53, "resistivity_times_mean_free_path_along_best_axis_1e-16_ohm_m2": 45.1, "resistivity_times_mean_free_path_along_worst_axis_1e-16_ohm_m2": 63.9}, "ground_state": {"method": "r²SCAN+rVV10", "program": "dft", "energy_above_hull_meV_per_atom": 7, "magnetic_order": "none"}, "notes_on_the_results": {"notes": ["The plasma frequency is 2.53 eV along b, 2.41 along a and 2.17 along c, with a root mean square of 2.37. On their own k-mesh, these sums have 0.28 states per eV and atom at the Fermi level.", "The resistivity times λ is 45.1 × 10⁻¹⁶ Ω m² along b, 49.3 along a and 63.9 along c, with a harmonic mean of 51.6.", "The remaining notes are on the crystal's structure and ground state.", "Another structure of this formula, one built by analogy with a form of Ba₅Se₄I, in space group C2/m, lies 6 meV per atom below the crystal."]}, "run_times": {"this_property": ["r²SCAN+rVV10 single point with band energies, 3 runs (10 atoms, 120 k-points): from 6 s (bands at 48 k-points) to 14 s (bands at 320 k-points) on 16 vCPUs (AMD EPYC), summing to 29 s.", "BoltzTraP2, band interpolation and Boltzmann transport, 2 runs (10 atoms, 4 bands): 4 s (48 irreducible k-points) and 4 s (93 irreducible k-points) on 4 vCPUs (AMD EPYC).", "Together these used 8.3 vCPU-minutes."]}}